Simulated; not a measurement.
{"formula": "LiYbS2", "space_group": "R-3m", "property": "altermagnetism and spin splitting", "method": {"name": "r²SCAN", "program": "dft", "known_error": "Its classing of a given order agreed with a second analysis for all 137 antiferromagnets in our tests, so it is as sure as the calculated order and structure."}, "notes": ["These values belong to the calculated collinear order, which may well not be the real one, and another order would have others.", "The values leave out spin–orbit coupling.", "The remaining notes are on the crystal's structure and ground state.", "r²SCAN binds trivalent Yb too weakly, by about 0.6 eV for each Yb atom beyond its usual error, and divalent YbCl₂ by 0.4, in our tests against measurement. It also puts Yb's filled 4f levels too high, which narrows the gap of a compound of divalent Yb or closes it.", "r²SCAN can give a metal moments that are too large, or that the real one lacks, and can choose the wrong order."], "caution": "The crystal's structure or ground state is in some doubt; see the notes after the results.", "values": {"is_altermagnet": false, "largest_spin_moment_within_a_sphere_μB": 0.76}, "structure": {"cell": {"a": 3.878, "c": 18.126}, "sites": [["Li", "3a", 0, 0, 0], ["Yb", "3b", 0, 0, 0.5], ["S", "6c", 0, 0, 0.2491]], "relaxed_in": "r²SCAN", "starting_structure": "a calculated one from the Materials Project"}, "ground_state": {"method": "r²SCAN", "program": "dft", "energy_above_hull_meV_per_atom": 36, "magnetic_order": "antiferromagnetic"}, "notes_on_the_results": {"notes": ["In the calculated order, spins are opposed in 2/3 of the Yb–Yb pairs at 3.88 Å. The real crystal's pattern can be another.", "It isn't an altermagnet, since a translation takes one spin's atoms to the other's, which makes the two spins' bands the same at every k-point. None of the orders that were searched is one.", "The remaining notes are on the crystal's structure and ground state.", "With an open 4f shell on Yb, the crystal may really have a gap: in our tests r²SCAN left none in NaYbS₂, to which HSE06 gave 2.2 eV."]}}